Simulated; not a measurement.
{"formula": "ZnGaON", "space_group": "Pca2_1", "property": "point defect", "of": {"defect": "O vacancy"}, "method": {"name": "DD-RSH-CAM supercell at one k-point, with the atoms held where r²SCAN left them after a search in PBEsol, and corrected for its size", "program": "VASP 6.6.1, with our DFT code for the band gap and the permittivities, our DFT code for the step to the valence-band top, and pydefect 0.10.1 for the correction", "known_error": "Seven anion vacancies' levels were 0.2 eV from measured ones on average. Any check of this hybrid's levels against measurement, here or in the notes, used r²SCAN's step from the supercell's highest filled level to the valence-band top. None was repeated with the hybrid's own step, which is used here. That step is calculated in our DFT code, and is taken to be the same in VASP."}, "notes": ["Charges from +2 to 0 were calculated, in a supercell of 64 atoms whose images lie 10.0 Å apart. There, at one mean-value k-point, away from Γ, VASP relaxed seven defect structures with PBEsol, and then, with r²SCAN, the best at each charge that the defect held. A relaxation stops, often at its first step in the second functional, once it is predicted to gain under 4 meV more in the first or 8 meV in the second, and that gain is counted. One that runs out of steps may have up to 50 meV left. The size correction (after Kumagai and Oba) uses a static permittivity of 9.0 to 10.6 by axis.", "In our tests on nine oxides of Zn, Cd or main-group metals, DD-RSH-CAM's gap was always wider than the measured one, by 0.7 eV on average. So this gap may be too wide, and levels may lie nearer one edge or both than is given.", "The remaining notes are on the crystal's structure and ground state.", "The gap of an oxide of Zn, Cd, In or tetravalent Sn in r²SCAN is often half the real one."], "caution": "Some of these results are doubtful; see the notes after them.", "structure": {"cell": {"a": 5.561, "b": 6.41, "c": 5.206}, "sites": [["Zn", "4a", 0.0792, 0.1336, 0], ["Ga", "4a", 0.0876, 0.6168, 0.0008], ["O", "4a", 0.0735, 0.1325, 0.3904], ["N", "4a", 0.0905, 0.6184, 0.3694]], "relaxed_in": "r²SCAN", "starting_structure": "a calculated one from the Open Quantum Materials Database"}, "values": {"host_band_gap_eV": 3.42, "stable_charges": [2, 0], "further_charges_may_be_stable": true, "transition_levels": [{"charges": "+2/0", "above_valence_band_eV": 1.85, "below_conduction_band_eV": 1.57}]}, "ground_state": {"method": "r²SCAN", "program": "our DFT code", "energy_above_hull_meV_per_atom": 10, "magnetic_order": "none"}, "notes_on_the_results": {"notes": ["VASP then ran DD-RSH-CAM on three of the defect's structures and on the perfect cell, with the atoms held. Those are the states that were stable in r²SCAN or might become so, and the hybrid hasn't tested any other charge. The valence-band top is the perfect cell's highest level, moved by DD-RSH-CAM's own step from its k-point to the true top, and the gap of 3.4 eV is DD-RSH-CAM's by our DFT code. The step from the perfect cell's highest filled level to the valence-band top is 0.28 eV, by two DD-RSH-CAM runs in our DFT code on r²SCAN's structures: the perfect supercell at its one k-point, and the crystal's own cell on a k-mesh. Having only one k-point shifts that level, usually downwards through the exact exchange, and counting the step from it cancels that error. DD-RSH-CAM's share of exact exchange falls from 100% at short range to 21% at long range, which is the inverse of the crystal's electronic permittivity, and is half way between at 0.3 Å.", "As the Fermi level rises through the gap, the defect's charge goes from +2 to 0. (+2/0) lies 1.85 eV above the valence-band top and 1.57 eV below the conduction-band bottom. It takes more than one electron at once, but there the charge +1 lies 0.06 eV higher, so near that a negative U isn't shown. No negative state was found to be stable in the gap.", "Counting from the valence-band top, the study from r²SCAN's energies, in HSE06's gap of 2.7 eV, has (+2/0) at 1.21 eV. That puts (+2/0) 1.47 eV below HSE06's conduction-band bottom.", "At a charge of +2, its nearest Ga (at first 1.93 Å away) moves about 0.35 Å outwards, and its 3 nearest Zn (at first 1.99 to 2.03 Å away) move about 0.35 Å outwards. At a charge of 0, its nearest Ga (at first 1.93 Å away) moves about 0.1 Å inwards, and its 3 nearest Zn (at first 1.99 to 2.03 Å away) move about 0.2 Å inwards.", "No run was made at a negative charge, since the search stops where PBEsol shows no level of the defect's own for more electrons, so such a state isn't ruled out.", "The remaining notes are on the crystal's structure and ground state.", "The crystal lies 10 meV per atom above another structure of this formula, one from our own calculations in space group P3m1."]}, "run_times": {"this_property": ["Our DFT code, r²SCAN DFPT permittivity and Born charges with their ground state (16 atoms, 96 k-points, further k-points of its own for the field's response): 44 s on 16 vCPUs (AMD EPYC).", "Our DFT code, RPA@r²SCAN dielectric matrix at one q-point with its ground state (16 atoms, 2 k-points, 774 empty bands, 150 eV screening cutoff): 12 s on 16 vCPUs (AMD EPYC).", "Our DFT code, DD-RSH-CAM single point (16 atoms, 54 k-points): 60 s on 16 vCPUs (AMD EPYC).", "Our DFT code, r²SCAN single point (16 atoms, 48 k-points): 11 s on 4 vCPUs (AMD EPYC).", "Our DFT code, HSE06 single point (16 atoms, 54 k-points): 50 s on 16 vCPUs (AMD EPYC).", "Our DFT code, r²SCAN single point with band energies (16 atoms, 108 k-points, bands at 4 k-points): 19 s on 4 vCPUs (AMD EPYC).", "Our DFT code, r²SCAN DFPT Γ-point phonons, permittivity and Born charges with their ground state (16 atoms, 96 k-points, further k-points of its own for the field's response): 70 s on 16 vCPUs (AMD EPYC).", "pydefect, finite-size charge corrections, 8 runs: 2 to 3 s each on 4 vCPUs (AMD EPYC), summing to 20 s.", "Our DFT code, DD-RSH-CAM single point of the perfect supercell for the step to the valence-band top (64 atoms, 1 k-point): 1.8 min on 16 vCPUs (Intel Xeon).", "Our DFT code, DD-RSH-CAM single point with band edges for the step to the valence-band top (16 atoms, 100 k-points): 3.0 min on 16 vCPUs (Intel Xeon).", "Its runs, timed or not, include those on the perfect crystal, and the semilocal search for the defect's structures."]}}